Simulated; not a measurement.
{"formula": "MgSiN2", "space_group": "Pna2_1", "property": "Seebeck coefficient against doping and temperature", "of": {"carriers": "holes"}, "method": {"name": "Boltzmann equation at a constant relaxation time, on HSE06's bands with spin–orbit coupling, as our own script fitted them to its levels and r²SCAN's", "program": "The DFT code and BoltzTraP2 26.3.1", "known_error": "In our only tests with gaps over 1 eV in r²SCAN, on three oxides and TiCoSb, whose gaps reach 2.2 eV, it fell short of all 14 measured coefficients, typically by a third."}, "notes": ["BoltzTraP2 interpolated the bands from 255 k-points that symmetry leaves distinct, and misses further points near the edges by about 2 meV.", "Each mass is that of one parabolic band with as many holes and the same conductivity or Seebeck coefficient.", "The values without an axis are for grains of all orientations side by side.", "While one sign of carrier conducts, the coefficient depends on how the relaxation time changes with energy, and not on its length. The second set of values has scattering in proportion to the density of states, which in doped crystals missed measurements by more, nearly always falling short, and sometimes had the wrong sign.", "Doping only moves the Fermi level in the static crystal's bands, which is crude at 10²¹ per cm³. Phonon drag and polarons are left out, and whether the crystal can be so doped or so heated isn't calculated.", "The remaining notes are on the crystal's structure and ground state.", "The gap in r²SCAN is typically 20 to 30% too narrow, by our tests."], "caution": "Some of these results are doubtful; see the notes after them.", "values": {"net_doping_per_cm3": [1e+18, 1e+19, 1e+20, 1e+21], "seebeck_coefficient_microvolt_per_K": {"300 K": [636, 439, 247, 95], "600 K": [734, 536, 339, 157], "900 K": [783, 585, 387, 196]}, "seebeck_coefficient_with_scattering_by_density_of_states_microvolt_per_K": {"300 K": [575, 378, 190, 53], "600 K": [669, 471, 276, 101], "900 K": [722, 524, 326, 139]}, "seebeck_coefficient_by_axis_microvolt_per_K": {"a": {"300 K": [627, 429, 238, 86], "600 K": [722, 524, 328, 147], "900 K": [778, 580, 383, 195]}, "b": {"300 K": [637, 439, 247, 93], "600 K": [728, 530, 333, 148], "900 K": [774, 576, 378, 186]}, "c": {"300 K": [639, 442, 250, 98], "600 K": [740, 541, 345, 163], "900 K": [788, 590, 392, 200]}}, "conductivity_over_relaxation_time_1e18_per_ohm_m_s": {"300 K": [0.018, 0.18, 1.8, 17], "600 K": [0.017, 0.17, 1.7, 15], "900 K": [0.014, 0.14, 1.4, 13]}, "conductivity_over_relaxation_time_by_axis_1e18_per_ohm_m_s": {"a": {"300 K": [0.0096, 0.095, 0.93, 7.9], "600 K": [0.0079, 0.079, 0.78, 6.9], "900 K": [0.0065, 0.065, 0.64, 5.8]}, "b": {"300 K": [0.015, 0.15, 1.5, 14], "600 K": [0.013, 0.13, 1.3, 12], "900 K": [0.011, 0.11, 1.1, 9.9]}, "c": {"300 K": [0.031, 0.31, 3.1, 29], "600 K": [0.029, 0.29, 2.9, 27], "900 K": [0.026, 0.26, 2.5, 24]}}, "fermi_level_below_the_valence_band_top_eV": {"300 K": [-0.13, -0.07, 0.0, 0.11], "600 K": [-0.31, -0.19, -0.07, 0.08], "900 K": [-0.52, -0.34, -0.16, 0.04]}, "conductivity_mass_in_electron_masses": {"300 K": [1.5, 1.5, 1.5, 1.7], "600 K": [1.7, 1.7, 1.7, 1.8], "900 K": [2.0, 2.0, 2.0, 2.1]}, "seebeck_mass_in_electron_masses": {"300 K": [3.0, 3.0, 3.1, 3.4], "600 K": [3.2, 3.2, 3.2, 3.3], "900 K": [3.1, 3.1, 3.1, 3.1]}, "highest_power_factor_over_relaxation_time_1e10_W_per_m_K2_s": {"300 K": 16, "600 K": 38, "900 K": 51}, "doping_at_that_power_factor_per_cm3": {"300 K": 7e+20, "600 K": 1e+21, "900 K": 1e+21}, "seebeck_coefficient_at_that_power_factor_microvolt_per_K": {"300 K": 115, "600 K": 157, "900 K": 196}, "gap_of_these_bands_eV": 5.53}, "structure": {"cell": {"a": 5.271, "b": 6.454, "c": 4.985}, "sites": [["Mg", "4a", 0.0846, 0.1228, 0], ["Si", "4a", 0.0701, 0.6255, 0.0124], ["N", "4a", 0.0484, 0.5953, 0.3594], ["N", "4a", 0.1094, 0.1557, 0.423]], "relaxed_in": "r²SCAN", "starting_structure": "a calculated one from the Materials Project"}, "ground_state": {"method": "r²SCAN", "program": "dft", "energy_above_hull_meV_per_atom": 0, "magnetic_order": "none"}, "notes_on_the_results": {"notes": ["The bands are r²SCAN's, corrected by a fit to HSE06's own levels at 48 k-points. Near the edges the fit misses a point that is left out of it by about 2 meV, on average.", "The bands have a gap of 5.53 eV, against a gap of 4.76 eV in r²SCAN with spin–orbit coupling.", "Within 0.3 eV of their top, the valence bands have maxima at the zone-boundary point k = (0, 0.5, 0.5) (one valley, shared by 2 bands). Here k is in the reciprocal axes of the conventional cell. Valleys with a barrier of under 15 meV between them count as one.", "The highest power factor is sought among the dopings of 10¹⁷ to 10²¹ per cm³ that give the coefficient the carriers' own sign, and leave the Fermi level within 0.5 eV of the gap. At 600 and 900 K it is still rising at one of those limits.", "The remaining notes are on the crystal's structure and ground state.", "Learned potentials relaxed some other structures of this formula and put them higher, and DFT didn't calculate them, so one may still be lower."]}, "run_times": {"this_property": ["r²SCAN+SOC single point with band energies, 5 runs (16 atoms, 72 k-points): from 15 s (bands at 10 k-points) to 54 s (bands at 146 k-points) on 16 vCPUs (AMD EPYC), summing to 2.5 min.", "Gaussian-process model of a hybrid's correction to the bands, 3 runs: 2 to 3 s each on 4 vCPUs (AMD EPYC), summing to 7 s.", "HSE06+SOC single point with band energies, 2 runs (16 atoms, 24 k-points, light settings): 4.2 min (bands at 21 k-points) and 6.3 min (bands at 17 k-points) on 16 vCPUs (AMD EPYC).", "BoltzTraP2, band interpolation and Boltzmann transport (16 atoms, 18 bands, 255 irreducible k-points): 7 s on 4 vCPUs (AMD EPYC).", "BoltzTraP2, band interpolation and search for valleys (16 atoms, 18 bands, 255 irreducible k-points): 4 s on 4 vCPUs (AMD EPYC).", "Together these used 3.5 vCPU-hours."]}}